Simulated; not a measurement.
{"formula": "ZrNiZn2", "space_group": "F-43m", "property": "orbital make-up of the electronic states", "method": {"name": "r²SCAN, with Löwdin's projections of the states", "program": "our DFT code", "known_error": "In our tests on 61 crystals, our DFT code and VASP agreed within 0.05 eV on a centre and 1 point on a share nine times in ten, but another choice of orbitals often changes a share by 10 to 60% of itself, and typically moves a centre by 0.1 eV, or by 0.3 for an early metal's d and 0.7 for a metal's p."}, "notes": ["Our DFT code projects the states on free atoms' orbitals, made orthogonal by Löwdin's method, and our own script averages over energy, so counts and shares are approximate.", "A shell's centre is the mean energy of the middle 80% of its filled states, over all its element's atoms, and its marks are the means around their 10% and 90% points. Its count includes its share of the bonds, so a formally empty shell has one too.", "In our tests against measurement (in arXiv:1505.05245 and arXiv:2007.11150), r²SCAN put the d states of Zn and Cd 1.6 to 3.2 eV too high.", "Energies are from the Fermi level, and states are counted down to −12 eV, or −17 for Zr 4d and Zn 3d. A shell may have gaps between its marks, so its centre is a mean and needn't be a level. Weight in a distant band can pull a mark far out, and the centre too.", "Densities of states are of both spins, and are converged to about 5%, except beside narrow peaks and in dips. Those at the Fermi level are averaged over about 0.1 eV, so beside a steep edge they take in its tail.", "The rest of the states lies in shells that aren't named, such as most elements' outer s, or in no orbital, as between the atoms. Most metals' empty p shells aren't projected on, so their neighbours' counts and shares take in part of that weight."], "structure": {"cell": {"a": 6.172}, "sites": [["Zr", "4a", 0, 0, 0], ["Ni", "4c", 0.25, 0.25, 0.25], ["Zn", "4b", 0.5, 0.5, 0.5], ["Zn", "4d", 0.75, 0.75, 0.75]], "relaxed_in": "r²SCAN", "starting_structure": "a calculated one from the Open Quantum Materials Database"}, "values": {"filled_shells": {"Zr 4d": {"electrons_per_atom": 3.9, "centre_eV": -2.12, "lower_mark_eV": -5.7, "upper_mark_eV": -0.3}, "Ni 3d": {"electrons_per_atom": 8.9, "centre_eV": -1.68, "lower_mark_eV": -2.7, "upper_mark_eV": -0.8}, "Zn 3d": {"electrons_per_atom": 9.9, "centre_eV": -7.34, "lower_mark_eV": -7.8, "upper_mark_eV": -6.8}}, "states_at_the_fermi_level_per_eV_per_atom": 0.37, "mean_states_per_eV_per_atom_in_ranges_from_the_fermi_level": {"−1.5 to 0 eV": 0.8, "−0.3 to 0 eV": 0.7, "0 to 0.3 eV": 0.2, "0 to 1.5 eV": 0.28}, "shares_at_the_fermi_level_percent": {"Zr 4d": 55, "Ni 3d": 24, "Zn 3d": 2, "the rest": 19}, "states_at_the_fermi_level_per_eV_per_atom_of_its_element": {"Zr 4d": 0.82, "Ni 3d": 0.36, "Zn 3d": 0.014}}, "ground_state": {"method": "r²SCAN", "program": "our DFT code", "energy_above_hull_meV_per_atom": 50, "magnetic_order": "none"}, "notes_on_the_results": {"notes": ["Within 1.5 eV of the Fermi level the density of states, per eV and atom and averaged over about 0.1 eV, is highest (2.65) at the lower end of that range. Within 1.5 eV of the Fermi level it is lowest (0.15) at +0.25 eV.", "The remaining notes are on the crystal's structure and ground state.", "Another structure of this formula, one from Alexandria in space group Cmcm, lies 26 meV per atom below the crystal."]}, "run_times": {"this_property": ["Our DFT code, r²SCAN single point with density of states (4 atoms, 10×10×10 k-mesh, 18×18×18 k-mesh for the density of states): 18 s on 4 vCPUs (Intel Xeon)."]}}